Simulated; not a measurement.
{"formula": "NaAuO2", "space_group": "Cmcm", "property": "Mössbauer parameters", "of": {"nucleus": "197Au"}, "method": {"name": "r²SCAN", "program": "dft", "known_error": "Those of linear gold(I) were 11 to 38% too small, and those of square-planar gold(III) up to 1.9 mm/s off, most of all where the measured one is near zero."}, "notes": ["Spin–orbit coupling is left out, which can move the gradients at and beside Au. In our tests it moved some heavy elements' by next to nothing, and Bi's in Bi₂Se₃ by over half.", "The remaining notes are on the crystal's structure and ground state.", "A real form can lie above another if it is made at high pressure or temperature. DFT can also misrank two forms, as r²SCAN puts rutile above anatase, and hcp Co above bcc.", "In our tests on compounds of Rh, Ir, Pd, Pt or Au with oxygen or a halogen, the gap in r²SCAN was typically 30 to 50% narrower than HSE06's, which may itself be too wide."], "structure": {"cell": {"a": 3.549, "b": 11.238, "c": 5.885}, "sites": [["Na", "4c", 0, 0.2163, 0.25], ["Au", "4c", 0, 0.4967, 0.25], ["O", "8f", 0, 0.3786, 0.5069]], "relaxed_in": "r²SCAN", "starting_structure": "a calculated one from the Materials Project"}, "values": {"sites": {"Au": {"isomer_shift_mm_per_s": null, "quadrupole_splitting_mm_per_s": -0.9, "Vzz_1e21_V_per_m2": -7.86, "asymmetry": 0.69, "Vzz_axis": "along c"}}}, "ground_state": {"method": "r²SCAN", "program": "dft", "energy_above_hull_meV_per_atom": 51, "magnetic_order": "none"}, "notes_on_the_results": {"notes": ["The parameters are for atoms at rest. Velocities are for the γ ray of 77.3 keV. The splitting has the sign of eQVzz, for the ground level's tabulated quadrupole moment Q of +547 mb (Stone, IAEA, INDC(NDS)-0833, 2021).", "At Au the isomer shift comes out as +1.91 mm/s.", "By Löwdin's projections in the DFT code, Au's d orbitals hold 9.01 electrons, and dxy + dx²−y² − (dxz + dyz)/2 − dz² is +0.38, with z along the axis of Vzz. These counts move charge from anions to cations, so they compare only between sites with like neighbours, and to about 0.03 electron. A positive imbalance makes Vzz more positive, but uneven p orbitals, which aren't counted, often outweigh it.", "The isomer shift is against a source in Pt, from the density at the nucleus by a straight line that is fitted to the measured shifts of 12 sites. It misses those by nearly a fifth of their range, so the shift isn't given as a value.", "The remaining notes are on the crystal's structure and ground state.", "The crystal lies 51 meV per atom above another structure of this formula, one built by analogy with a form of NaAuSe₂, in space group P2_1/c."]}, "run_times": {"this_property": ["r²SCAN single point with electric field gradients (8 atoms, 384 k-points): 24 s on 4 vCPUs (Intel Xeon).", "r²SCAN single point (8 atoms, 384 k-points): 11 s on 4 vCPUs (AMD EPYC).", "Together these used 2.3 vCPU-minutes."]}}